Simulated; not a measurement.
{"formula": "CuSn2S4", "space_group": "Fd-3m", "property": "optical response and colour of a metal", "method": {"name": "r²SCAN", "program": "dft", "known_error": "In our tests on 21 metals, its reflectance near 633 nm missed the measured one by 4 percentage points in the median, but by 19 to 28 in copper, TiN and AuAl₂, and in an earlier test by 38 in VN."}, "notes": ["The spectrum is that of independent particles, without local fields or spin–orbit coupling. The free electrons' damping isn't calculated, but taken as 0.1 eV. The transitions between bands are smeared by 0.1 eV, and their lifetimes, which would smooth peaks and dips, are left out.", "A reflectance is a flat surface's at normal incidence, and the colour is that of its mirror reflection in daylight. They and ε are means over polarisations. The film is free-standing and has that mean ε, and the sunlight is AM1.5G. The sphere is far smaller than the wavelength, and a value for a range is a mean over photon energy.", "The lowest plasmon is taken as the first energy at which ε₁ rises through zero with an ε₂ under 2, or under 5 if that zero is sharp. The strongest peak of energy loss can lie far higher."], "structure": {"origin_choice": 2, "cell": {"a": 10.589}, "sites": [["Cu", "8a", 0.125, 0.125, 0.125], ["Sn", "16d", 0.5, 0.5, 0.5], ["S", "32e", 0.2503, 0.2503, 0.2503]], "relaxed_in": "r²SCAN", "starting_structure": "a calculated one from the Alexandria database"}, "values": {"unscreened_plasma_energy_of_free_electrons_eV": 3.21, "lowest_plasmon_eV": 1.02, "interband_onset_eV": null, "width_of_clear_window_above_plasmon_eV": 0.29, "reflectance_percent": {"450 nm": 29, "550 nm": 28, "633 nm": 28, "650 nm": 28}, "permittivity_at_633_nm": {"ε1": 8.0, "ε2": 5.1}, "interband_ε2": {"0.5 eV": 1.4, "0.75 eV": 2.3, "1 eV": 0.3, "1.25 eV": 0.39, "1.5 eV": 3.0, "2 eV": 5.1, "3 eV": 5.7, "5 eV": 10}, "colour_CIELAB": {"L*": 60, "a*": 1, "b*": 0, "C*": 1}, "sunlight_absorbed_by_an_opaque_piece_percent": 68, "daylight_through_a_10_nm_film_percent": 55, "absorption_of_a_small_sphere_in_water_um2_per_um3": {"400 to 700 nm": 8.8, "700 to 1350 nm": 6.5}, "mean_interband_ε2_from_800_to_2500_nm": 1.4}, "ground_state": {"method": "r²SCAN", "program": "dft", "energy_above_hull_meV_per_atom": 46, "magnetic_order": "none"}, "notes_on_the_results": {"notes": ["With the transitions between bands, the lowest plasmon lies at 1.02 eV, where the mean ε₁ rises through zero and ε₂, with the free electrons' part, is 1.2.", "Up to 8 eV, the mean ε₂ of the transitions between bands has local peaks of 2.3 at 0.7 eV, 7.0 at 3.1 eV, 11 at 4.3 eV and 14 at 5.4 eV. It is already over 1 at 0.3 eV, the lowest energy that is looked at, so no onset is given. But it falls under 1 higher up. Counting only energies below 5 eV, it stays there longest from 0.91 eV, and that stretch ends at 1.31 eV. It stays under 1 from the plasmon up to 1.31 eV, which is a clear window of 0.29 eV.", "Between 0.5 and 5 eV, a small sphere of it in water absorbs with its most prominent peak at 0.92 eV, where its cross-section for each volume is 44 μm² per μm³ and ε is −3.1 + 2.1i. The sphere's plasmon needs ε₁ near −3.5 and a small ε₂."]}, "run_times": {"this_property": ["r²SCAN single point with independent-particle optics (14 atoms, 6×6×6 k-mesh, 159 bands, k·p interpolation between the k-points): 48 s on 4 vCPUs (AMD EPYC)."]}}